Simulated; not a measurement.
{"material": "amorphous SiO₂/largely crystalline HfO₂ with an oxide layer of 75% Ba and 25% Lu", "family": "dipole layers between amorphous silica and largely crystalline hafnia", "design": {"dopant": "Ba", "codopant": "Lu", "share": 25}, "added_cations_1e14_per_cm2": {"Ba": 5.44, "Lu": 1.81}, "method": "Learned potentials made this structure. NEP89 quenched the two films, and PET-MAD relaxed them, and then, with every mass set to 25 u, melted the middle of the stack at 5000 K, held it at 3200 K for 4.5 ps, cooled it to 1400 K in 9 ps and then to 100 K, and relaxed it. r²SCAN at 500 eV (PAW, Γ point, dipole correction) then relaxed it for up to 12 steps, towards 0.12 eV/Å. Atoms tagged 0 stayed where the potentials put them, and those tagged 2 moved as one body. The undoped stacks' and crystalline oxides' values were calculated beforehand in the DFT code, with the same PAW files. A threshold shift is the vacuum step of a blank, which is the same stack with a layer of HfO₂, less this stack's.", "check_against_measurements": "This method missed its check: for six elements, differences between mean shifts were 0.32 V off, where 0.25 was allowed and predicting no change gives 0.44. That supports a large change's direction, and not its size. The other quantities are unchecked. No measured shift was compared for Ba. No measured shift was compared for Lu.", "limits": "There is no silicon channel, gate metal or fixed charge, and the layer was put at the interface by hand. The potentials have no explicit long-range electrostatics. PET-MAD's energies favour large dipoles more than r²SCAN's do, so it probably exaggerates differences between layers. The slab's free faces can set its gap. The melt's height is fixed by an assumed volume for each oxide, which the added thickness mostly repeats.", "note": "This is one small glass. Its step scatters from glass to glass by 0.6 to 1.2 V, depending on the layer, so only the mean of many is a prediction. A state's shares are as the DFT code divides it among the atoms, and another division would give other shares.", "zero_of_the_shifts": "The blank only adds HfO₂ to HfO₂, which should shift nothing, yet its vacuum step lies 0.26 ± 0.05 V from that of the stack with no layer, for an unknown cause. So the zero of these shifts is unsure by about that much, and those from the blank were mostly more negative than the measured ones.", "threshold_shift_of_all_cells_V": {"mean": -1.091, "standard_error": 0.083, "cells": 128, "mean_from_the_stack_with_no_layer": -0.827}, "r2SCAN": {"vacuum_step_hafnia_less_silica_eV": -1.069, "slab_gap_eV": 3.817, "highest_filled_state_shares": {"O": 0.95, "Si": 0.0, "Hf": 0.02, "Ba": 0.03, "Lu": 0.0}, "lowest_empty_state_shares": {"O": 0.39, "Si": 0.0, "Hf": 0.6, "Ba": 0.0, "Lu": 0.0}, "threshold_shift_V": -0.772, "largest_force_left_eV_per_angstrom": 0.108, "dopants": {"Ba": {"effective_coordination_number": 5.6, "oxygen_bond_angstrom": 2.71, "share_of_its_oxygens_on_Si": 0.79, "share_of_its_oxygens_on_Hf": 0.31}, "Lu": {"effective_coordination_number": 4.55, "oxygen_bond_angstrom": 2.149, "share_of_its_oxygens_on_Si": 0.9, "share_of_its_oxygens_on_Hf": 0.2}}, "Si_O_Si_bridges": 39, "oxygens_on_one_Si": 18, "O_O_bonds": 0}, "structure_from_the_learned_potentials": {"cell_angstrom": [10.5, 10.5, 30.0], "elements": "O Si O Si O O Si Si O Si O Si O O O O Si O O O O Si Si O O O Si O O O O O Si O O O O Si O O O O Si O O Si Si Si O O O Si O O Si O O O O O O Si Si O O O O O Si Si Si Si O Hf O O Hf O O O Hf Hf O O O Hf O Hf O Hf O O Hf O O O O Hf O O O O O Hf Hf O O Hf Hf O O Hf Hf O Hf O O Hf O O O O O O O O Hf O Hf O Hf O O O O O O Hf O O O Hf Hf Hf Ba Ba O Ba Lu O Ba O Lu Ba O O O O O Ba O", "tags": "00111000011111000101011110011001010101110110101111110011011000000000001111222222211212111121222212111111212122222222212111122221112212121111211111111111111111111", "positions_angstrom": [[10.264, 2.8, 5.572], [2.263, 7.018, 7.116], [5.564, 5.327, 12.509], [9.132, 10.294, 10.733], [6.011, 9.34, 11.01], [3.798, 2.827, 8.361], [10.419, 5.594, 7.612], [8.931, 3.667, 6.081], [3.517, 6.931, 6.113], [8.582, 2.307, 17.175], [5.27, 1.26, 10.289], [4.048, 2.243, 9.87], [9.88, 4.458, 11.839], [7.262, 0.69, 14.203], [2.628, 7.058, 8.697], [5.298, 7.05, 7.937], [6.586, 6.3, 8.529], [0.124, 0.518, 10.757], [7.691, 7.498, 8.594], [8.885, 6.498, 10.693], [1.378, 5.684, 6.933], [3.729, 2.888, 15.888], [8.711, 0.697, 13.505], [9.161, 2.627, 10.103], [2.681, 1.237, 10.213], [4.754, 1.205, 6.42], [3.985, 2.627, 6.757], [7.858, 0.412, 9.924], [3.962, 3.841, 17.213], [5.816, 10.239, 8.39], [1.142, 0.468, 6.202], [10.073, 6.824, 13.032], [9.658, 3.0, 8.642], [9.978, 0.26, 14.379], [2.437, 2.69, 6.208], [2.542, 10.033, 14.882], [10.167, 6.987, 8.388], [10.168, 6.08, 11.651], [7.215, 3.691, 11.466], [8.677, 10.078, 12.268], [7.506, 3.908, 5.294], [2.065, 9.108, 10.651], [6.27, 10.469, 9.929], [3.308, 9.922, 7.512], [4.012, 3.744, 14.553], [5.055, 7.336, 6.35], [1.498, 0.026, 10.033], [9.06, 7.489, 9.428], [6.225, 5.608, 9.949], [8.898, 2.186, 12.747], [9.462, 8.896, 10.021], [5.831, 4.564, 11.138], [1.452, 8.335, 6.608], [1.031, 9.946, 8.608], [2.359, 7.431, 10.321], [4.503, 3.586, 10.737], [5.306, 8.948, 6.126], [3.555, 7.2, 11.321], [1.062, 6.489, 10.845], [5.923, 6.235, 5.484], [10.247, 4.506, 8.794], [1.723, 9.815, 7.187], [6.281, 4.722, 6.056], [6.855, 5.044, 7.545], [4.933, 3.802, 6.128], [8.547, 2.899, 7.463], [9.44, 5.187, 6.39], [0.447, 2.175, 8.057], [0.943, 2.064, 6.487], [4.836, 10.209, 7.085], [3.626, 8.938, 15.462], [8.797, 3.272, 11.547], [5.956, 0.179, 18.874], [2.231, 6.584, 20.47], [0.647, 6.476, 24.642], [0.642, 8.918, 24.704], [9.397, 2.53, 24.281], [2.393, 6.525, 22.684], [4.143, 6.475, 24.641], [2.394, 1.278, 22.7], [2.393, 7.771, 24.273], [4.301, 4.336, 19.056], [4.207, 5.738, 20.934], [9.394, 9.25, 22.89], [2.405, 0.428, 18.98], [5.896, 2.53, 24.281], [0.558, 2.517, 20.361], [5.99, 1.399, 20.575], [4.214, 0.256, 20.961], [4.114, 9.681, 19.007], [5.891, 6.529, 22.683], [9.899, 6.157, 16.384], [0.646, 5.112, 23.165], [2.394, 3.996, 22.884], [7.645, 8.918, 24.706], [0.645, 3.674, 24.7], [9.368, 10.222, 19.228], [9.394, 7.774, 24.274], [9.952, 2.338, 16.361], [8.968, 2.454, 18.787], [7.738, 2.58, 20.929], [2.697, 8.409, 19.7], [3.589, 2.975, 20.323], [0.828, 9.491, 19.134], [4.144, 10.364, 23.182], [8.996, 5.415, 18.89], [9.397, 6.526, 22.687], [8.083, 6.152, 16.922], [7.646, 10.366, 23.184], [5.896, 4.0, 22.886], [7.646, 1.232, 24.658], [2.395, 2.528, 24.282], [0.644, 10.364, 23.182], [9.398, 3.996, 22.882], [7.648, 5.112, 23.163], [0.648, 1.231, 24.658], [4.142, 8.916, 24.702], [9.429, 6.44, 20.539], [4.146, 1.23, 24.657], [7.208, 6.104, 15.204], [5.052, 9.126, 14.611], [6.095, 5.479, 18.937], [7.624, 5.278, 21.068], [5.896, 9.254, 22.894], [7.648, 3.675, 24.696], [5.895, 1.282, 22.7], [5.894, 7.772, 24.273], [0.719, 9.665, 17.212], [9.418, 1.356, 20.54], [0.672, 0.026, 21.054], [4.144, 5.112, 23.165], [2.393, 9.25, 22.891], [7.888, 7.799, 20.473], [9.395, 1.277, 22.701], [7.739, 8.084, 17.583], [7.643, 6.477, 24.637], [7.776, 3.8, 17.105], [2.26, 1.584, 20.633], [0.642, 5.417, 21.083], [2.967, 7.487, 15.227], [4.144, 3.673, 24.698], [7.604, 3.932, 19.392], [7.523, 9.294, 19.136], [6.062, 6.681, 20.575], [6.572, 3.671, 14.516], [0.768, 4.29, 17.518], [7.709, 0.996, 16.972], [3.966, 9.953, 12.398], [0.931, 0.781, 15.835], [4.877, 1.731, 15.874], [0.348, 8.07, 15.094], [5.872, 2.914, 19.227], [6.098, 0.134, 15.953], [7.036, 7.529, 12.998], [7.524, 0.054, 21.009], [2.193, 2.426, 16.032], [5.506, 8.309, 19.639], [4.165, 9.382, 16.996], [2.587, 5.477, 18.934], [3.064, 5.674, 13.347], [0.344, 7.624, 19.795]]}, "structure_after_r2SCAN": {"cell_angstrom": [10.5, 10.5, 30.0], "elements": "O Si O Si O O Si Si O Si O Si O O O O Si O O O O Si Si O O O Si O O O O O Si O O O O Si O O O O Si O O Si Si Si O O O Si O O Si O O O O O O Si Si O O O O O Si Si Si Si O Hf O O Hf O O O Hf Hf O O O Hf O Hf O Hf O O Hf O O O O Hf O O O O O Hf Hf O O Hf Hf O O Hf Hf O Hf O O Hf O O O O O O O O Hf O Hf O Hf O O O O O O Hf O O O Hf Hf Hf Ba Ba O Ba Lu O Ba O Lu Ba O O O O O Ba O", "tags": "00111000011111000101011110011001010101110110101111110011011000000000001111222222211212111121222212111111212122222222212111122221112212121111211111111111111111111", "positions_angstrom": [[10.264, 2.8, 5.572], [2.263, 7.018, 7.116], [5.612, 5.343, 12.499], [9.153, 10.303, 10.689], [6.075, 9.345, 10.986], [3.798, 2.827, 8.361], [10.419, 5.594, 7.612], [8.931, 3.667, 6.081], [3.517, 6.931, 6.113], [8.718, 2.324, 17.088], [5.296, 1.264, 10.279], [4.067, 2.243, 9.872], [9.889, 4.465, 11.835], [7.355, 0.628, 14.182], [2.628, 7.058, 8.697], [5.298, 7.05, 7.937], [6.586, 6.3, 8.529], [0.14, 0.529, 10.733], [7.691, 7.498, 8.594], [8.895, 6.497, 10.679], [1.378, 5.684, 6.933], [3.851, 2.902, 15.825], [8.782, 0.678, 13.459], [9.178, 2.621, 10.102], [2.704, 1.229, 10.207], [4.754, 1.205, 6.42], [3.985, 2.627, 6.757], [7.887, 0.43, 9.872], [4.032, 3.786, 17.199], [5.816, 10.239, 8.39], [1.142, 0.468, 6.202], [10.032, 6.848, 13.016], [9.658, 3.0, 8.642], [10.095, 0.252, 14.272], [2.437, 2.69, 6.208], [2.657, 10.002, 14.809], [10.167, 6.987, 8.388], [10.168, 6.089, 11.649], [7.235, 3.683, 11.445], [8.708, 10.077, 12.218], [7.506, 3.908, 5.294], [2.062, 9.102, 10.646], [6.302, 10.481, 9.913], [3.308, 9.922, 7.512], [4.174, 3.826, 14.552], [5.055, 7.336, 6.35], [1.515, 0.026, 10.029], [9.06, 7.491, 9.421], [6.231, 5.604, 9.941], [8.925, 2.185, 12.731], [9.476, 8.902, 9.987], [5.856, 4.567, 11.136], [1.452, 8.335, 6.608], [1.031, 9.946, 8.608], [2.362, 7.432, 10.319], [4.524, 3.586, 10.743], [5.306, 8.948, 6.126], [3.574, 7.218, 11.304], [1.073, 6.488, 10.853], [5.923, 6.235, 5.484], [10.247, 4.506, 8.794], [1.723, 9.815, 7.187], [6.281, 4.722, 6.056], [6.855, 5.044, 7.545], [4.933, 3.802, 6.128], [8.547, 2.899, 7.463], [9.44, 5.187, 6.39], [0.447, 2.175, 8.057], [0.943, 2.064, 6.487], [4.836, 10.209, 7.085], [3.742, 8.91, 15.403], [8.816, 3.274, 11.537], [6.103, 0.207, 18.763], [2.386, 6.619, 20.374], [0.809, 6.525, 24.546], [0.803, 8.967, 24.608], [9.558, 2.579, 24.185], [2.554, 6.574, 22.587], [4.304, 6.524, 24.544], [2.555, 1.326, 22.603], [2.554, 7.82, 24.176], [4.443, 4.374, 18.992], [4.366, 5.766, 20.842], [9.555, 9.299, 22.794], [2.562, 0.453, 18.877], [6.057, 2.579, 24.185], [0.72, 2.538, 20.236], [6.15, 1.416, 20.48], [4.369, 0.292, 20.865], [4.261, 9.704, 18.926], [6.052, 6.578, 22.587], [10.022, 6.121, 16.289], [0.808, 5.161, 23.069], [2.555, 4.044, 22.788], [7.806, 8.967, 24.61], [0.806, 3.723, 24.604], [9.52, 10.238, 19.151], [9.555, 7.822, 24.178], [10.084, 2.35, 16.266], [9.113, 2.462, 18.692], [7.904, 2.603, 20.84], [2.849, 8.444, 19.626], [3.716, 3.024, 20.254], [0.98, 9.512, 19.04], [4.305, 10.413, 23.086], [9.156, 5.425, 18.806], [9.558, 6.574, 22.591], [8.217, 6.147, 16.851], [7.807, 10.415, 23.088], [6.057, 4.049, 22.79], [7.807, 1.281, 24.562], [2.556, 2.576, 24.186], [0.805, 10.413, 23.086], [9.559, 4.045, 22.786], [7.809, 5.161, 23.067], [0.809, 1.28, 24.562], [4.304, 8.965, 24.606], [9.592, 6.465, 20.438], [4.307, 1.279, 24.561], [7.307, 6.101, 15.161], [5.157, 9.094, 14.547], [6.253, 5.511, 18.841], [7.782, 5.306, 20.974], [6.057, 9.303, 22.798], [7.809, 3.724, 24.6], [6.056, 1.33, 22.603], [6.055, 7.821, 24.176], [0.844, 9.672, 17.128], [9.581, 1.381, 20.44], [0.832, 0.06, 20.957], [4.305, 5.16, 23.069], [2.554, 9.299, 22.795], [8.051, 7.819, 20.366], [9.556, 1.326, 22.605], [7.889, 8.105, 17.495], [7.804, 6.526, 24.54], [7.913, 3.813, 17.03], [2.419, 1.604, 20.535], [0.802, 5.453, 20.988], [3.069, 7.463, 15.203], [4.305, 3.722, 24.602], [7.753, 3.95, 19.311], [7.678, 9.315, 19.04], [6.227, 6.713, 20.477], [6.7, 3.668, 14.455], [0.925, 4.267, 17.481], [7.835, 1.022, 16.885], [4.017, 9.906, 12.344], [1.053, 0.786, 15.732], [4.983, 1.738, 15.799], [0.461, 8.065, 15.039], [6.011, 2.952, 19.174], [6.187, 0.122, 15.936], [7.117, 7.563, 13.015], [7.677, 0.082, 20.914], [2.31, 2.444, 15.874], [5.664, 8.343, 19.561], [4.289, 9.373, 16.926], [2.748, 5.538, 18.832], [3.148, 5.663, 13.31], [0.502, 7.638, 19.674]]}, "run_times": ["melt and quench of 2 cells with the learned potential PET-MAD, 64 runs (161 atoms): 1,954 to 5,116 s each on 4 vCPUs (AMD EPYC, Intel Xeon).", "r²SCAN relaxation, 128 runs (161 atoms): 110 to 1,022 s each on 16 vCPUs (AMD EPYC, Intel Xeon).", "HSE06 single point, 4 runs (161 atoms): 421 to 685 s each on 16 vCPUs (AMD EPYC, Intel Xeon)."]}